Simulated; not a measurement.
{"formula": "Al8SbAs7", "space_group": "F-43m", "property": "point defect", "of": {"defect": "Sb vacancy"}, "method": {"name": "HSE06 supercell at one k-point, with the atoms relaxed from where r²SCAN left them after a search in PBEsol, and corrected for its size, with r²SCAN's changes of energy in a larger supercell of 128 atoms", "program": "VASP 6.6.1, with our DFT code for the band gap and the permittivities, and pydefect 0.10.1 for the correction", "known_error": "Seven anion vacancies' levels were 0.5 eV from measured ones on average; those tests had no larger supercell and no relaxation in the hybrid."}, "notes": ["Only the nearest neighbours are listed, so longer bonds may be left out.", "The remaining notes are on the crystal's structure and ground state.", "The gap in r²SCAN is typically 20 to 30% too narrow, by our tests.", "With spin–orbit coupling a gap in r²SCAN is usually too narrow, so it needn't be nearer the real one than the gap without."], "caution": "Some of these results are doubtful; see the notes after them.", "structure": {"cell": {"a": 11.485}, "sites": [["Al", "16e", 0.13, 0.13, 0.13], ["Al", "16e", 0.6246, 0.6246, 0.6246], ["Sb", "4a", 0, 0, 0], ["As", "4b", 0.5, 0.5, 0.5], ["As", "24g", 0.5004, 0.25, 0.25]], "relaxed_in": "r²SCAN", "starting_structure": "an ordered model of a disordered alloy, made by putting other elements into a structure from the Materials Project or the Crystallography Open Database and relaxing it with the learned potential PET-OMat"}, "values": {"host_band_gap_eV": 1.69, "stable_charges": [3, 1, -1], "further_charges_may_be_stable": true, "transition_levels": [{"charges": "+3/+1", "above_valence_band_eV": 0.1, "below_conduction_band_eV": 1.6}, {"charges": "+1/-1", "above_valence_band_eV": 1.16, "below_conduction_band_eV": 0.53}]}, "ground_state": {"method": "r²SCAN", "program": "our DFT code", "energy_above_hull_meV_per_atom": 20, "magnetic_order": "none"}, "notes_on_the_results": {"notes": ["Charges from +3 to −3 were calculated, in a supercell of 64 atoms whose images lie 11.5 Å apart. There, at one mean-value k-point, away from Γ, VASP relaxed 21 defect structures with PBEsol, and then, with r²SCAN, the best at each charge that the defect held. A relaxation stops, often at its first step in the second functional, once it is predicted to gain under 4 meV more in the first or 8 meV in the second, and that gain is counted. One that runs out of steps may have up to 50 meV left. The size correction (after Kumagai and Oba) uses a static permittivity of 10.5.", "VASP then relaxed the perfect cell and seven of the defect's structures in HSE06, on the same lattice. The perfect cell's atoms moved by up to 0.01 Å, which gained 0.01 eV, and the defect's structures were given the same moves beforehand. The valence-band top is the perfect cell's highest level, moved by r²SCAN's step from its k-point to the true top. The gap of 1.69 eV is HSE06's by our DFT code on r²SCAN's structure, plus the 0.04 eV by which relaxing widened it at the cell's k-point. These values leave out spin–orbit coupling, which narrows the ground state's gap by 0.12 eV.", "With r²SCAN, VASP also relaxed the states that are stable or nearly so in a larger supercell, of 128 atoms whose images lie 16.2 Å apart, and corrected them likewise. That changed their energies by +0.13 eV at +3, +0.10 eV at +2, +0.04 eV at +1, +0.01 eV at 0, −0.10 eV at −1 and +0.15 eV at −2. HSE06 wasn't run in that cell, and its energies at those charges are given the same changes. A still larger cell might move a level by up to as much again, either way.", "As the Fermi level rises through the gap, the defect's charge goes from +3 to +1, then −1. (+3/+1) lies 0.10 eV above the valence-band top and 1.60 eV below the conduction-band bottom. It takes more than one electron at once (negative U), and there the charge +2 lies 0.11 eV higher. (+1/−1) lies 1.16 eV above the valence-band top and 0.53 eV below the conduction-band bottom. It takes more than one electron at once, but there the charge 0 lies 0.06 eV higher, so near that a negative U isn't shown.", "Counting from the valence-band top, the study from r²SCAN's energies, in HSE06's gap of 1.65 eV on r²SCAN's structure, has (+3/+1) at 0.01 eV; (+1/0) at 1.13 eV; (0/−1) at 1.16 eV.", "At a charge of +3, its 4 nearest Al (at first 2.58 Å away) move about 0.4 Å outwards. At a charge of +1, its 4 nearest Al (at first 2.58 Å away) move by up to 0.2 Å outwards and 0.3 Å inwards. At a charge of −1, its 4 nearest Al (at first 2.58 Å away) move about 0.5 Å inwards.", "At a charge of −3 it can rearrange, but the best such structure that was found misses being stable by 0.71 eV where it comes nearest: one Al atom nearby moves 1.6 Å towards the site, and then has 3 Al at 2.58 to 2.66 Å and 3 As at 2.90 to 3.07 Å.", "The defect's own relaxation in HSE06 gained 0.02 eV at +3, 0.01 eV at +2, 0.00 eV at +1, 0.01 eV at 0, 0.01 eV at −1, 0.02 eV at −2 and 0.02 eV at −3.", "The following capture's numbers are only for information, and aren't settled, since one of its two states isn't counted as stable. At a charge of −1 the defect can capture a hole from the valence-band top, which frees 1.10 eV. The atoms then move, by 6.9 amu^½ Å in mass-weighted distance, and give 0.52 eV to phonons, so the emission peaks at 0.58 eV. Of that relaxation, 0.03 eV is the correction for the cell's size, mostly for the ions' polarisation beyond it. The motion and its forces are only those within the cell. By the forces that set off that motion, the phonons' mean energy is 26 meV, and so the Huang–Rhys factor is 20. That makes the band 0.27 eV wide at half its height in the cold, and 0.40 eV at 300 K. The two states' parabolas cross 0.16 eV up, which is the classical barrier to capture without light. Any error in HSE06's gap passes into these energies. This capture is at the level (0/−1), 1.10 eV above the valence-band top and 0.59 eV below the conduction-band bottom. That isn't among the levels above, since the state at a charge of 0 misses being stable by 0.06 eV where it comes nearest. In that state, with one unpaired electron and 43% of the atoms' spin on one Al, its 4 nearest Al (at first 2.58 Å away) move about 0.4 Å inwards.", "That near the valence-band top, and at so high a charge, (+3/+1) may not lie in the gap at all, given the error of the correction for the cell's size."]}, "run_times": {"this_property": ["Our DFT code, r²SCAN single point (16 atoms, 3×3×3 k-mesh): 7 s on 4 vCPUs (AMD EPYC).", "Our DFT code, HSE06 single point (16 atoms, 4×4×4 k-mesh): 30 s on 16 vCPUs (AMD EPYC).", "Our DFT code, r²SCAN single point with band energies (16 atoms, 4×4×4 k-mesh, bands at 4 k-points): 11 s on 4 vCPUs (AMD EPYC).", "Our DFT code, r²SCAN DFPT Γ-point phonons, permittivity and Born charges with their ground state (16 atoms, 4×4×4 k-mesh, 4×4×4 k-mesh for the density and further k-points of its own for the field's response): 36 s on 16 vCPUs (AMD EPYC).", "pydefect, finite-size charge corrections, 36 runs: 2 to 3 s each on 4 vCPUs, summing to 79 s.", "Its runs, timed or not, include those on the perfect crystal, and the semilocal search for the defect's structures."]}}